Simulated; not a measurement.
{"fragment": "cyclo[C(CH2CH3)CH2CH2CH2CH]", "formula": "C7H12", "face": "δ-Ni₂Si(100)", "about": "Part of a network of reactions for the thermal atomic layer deposition of Ni2Si on itself. The slab was cut from the crystal at rev-vdW-DF2's lattice (a = 5.016, b = 3.715, c = 7.040 Å), and is 6.9 Å thick, with its lowest 44% of atoms held and Ni outermost. In rev-vdW-DF2 it had the lowest surface energy, by only 1 to 3%, of 57 endings of 9 low-index faces that aren't polar, each in its smallest cell, at chemical potentials midway between those of the film's equilibria with its two neighbouring solids. In rev-vdW-DF2's tests of this slab with Cl, CO and an adatom, a finer k-mesh than the energies' moved an energy of adsorption by up to 0.007 eV (0.5%), a wider cell (where the site was the same) by 0.009 eV (0.7%), and more held layers by 0.07 eV (5.0%), where the percentages are of those energies' mean size. The film is taken to be this form of the crystal, though it may grow in another, or be amorphous.", "method": "Plane-wave PAW DFT. rev-vdW-DF2 made the structures and vibrations, from starts that learned potentials proposed, and r²SCAN+rVV10, optB88-vdW and RPBE are single points on those structures. optB88-vdW is close kin to rev-vdW-DF2, so their agreement shows little, and RPBE has no dispersion, so it binds large fragments too weakly. A star marks what is adsorbed. Each fragment is alone in its cell on a clean face, where a film that grows is crowded and rough. Energies are electronic, with no zero-point energy unless they say so. The slab is Ni48Si24, with its lowest 32 atoms held, in a cell of 1.05 nm² by 25 Å, with a dipole correction. Its k-mesh is 2×2 shifted for structures and 3×3 for energies, which are extrapolated from a Gaussian smearing of 0.2 eV. Each energy had a search for lower electronic states. rev-vdW-DF2's also tested for a magnet, and the other methods have spin only where it found one. Free molecules and solids were relaxed in rev-vdW-DF2 too, in cells and meshes of their own, and each method has one cutoff for them and the slab. Atoms count as bonded within 1.22 times the sum of their covalent radii plus 0.1 Å, and hollows of different stacking aren't told apart. Wavenumbers are with the slab held still, so by the reduced mass the stretch of a bond to one of its atoms is too low, by up to about half where that atom is much the lighter.", "search": "The learned potential PET-MAD relaxed 112 starts, which were made by docking it at random sites. It then tried 96 changes to the lowest. Another learned potential relaxed 144 more starts. DFT relaxed 5 of the proposed structures.", "known_errors": ["Against 9 binding energies of H, O and small molecules on Ru, Rh and Ir, derived from measurements, the mean absolute error was 0.33 eV (29% of the mean size) in rev-vdW-DF2, 0.49 (43%) in r²SCAN+rVV10, 0.33 (29%) in optB88-vdW and 0.29 (25%) in RPBE. In rev-vdW-DF2, all of them were too strong. RPBE's error is mostly that of NH₃ and two alkanes, which it binds too weakly or not at all. In rev-vdW-DF2, 7 differences between them of over 0.2 eV (0.61 on average) were 25% off, and 100% had the right sign. So rev-vdW-DF2 missed our pass mark (0.2 eV and 25%, with differences under 50% off and 85% right in sign). Trends between faces are barely tested. No measured case had a halogen, a precursor or a large ligand, or was on Mo or a compound.", "A random 75 early fragments were searched again, about three times as hard and from another seed. In rev-vdW-DF2 that found a state over 0.1 eV lower (3% of a mean formation energy) in 6 of them, by at most 0.8 eV. The larger ones among them had had about 50 to 65 starts on PET-MAD, where later ones have 112."], "adsorption_energy_eV": {"reaction": "cyclo[C(CH2CH3)CH2CH2CH2CH](g) → cyclo[C(CH2CH3)CH2CH2CH2CH]*", "rev-vdW-DF2": -1.64, "r²SCAN+rVV10": -1.88, "optB88-vdW": -1.65, "RPBE": -0.18, "range": "1.70 eV, 127% of their mean size (0.24 eV without RPBE)", "signs": "agree"}, "formation_energy_eV": {"reaction": "7 CH4(g) → cyclo[C(CH2CH3)CH2CH2CH2CH]* + 8 H2(g)", "rev-vdW-DF2": 4.24, "r²SCAN+rVV10": 4.77, "optB88-vdW": 4.23, "RPBE": 6.61, "range": "2.38 eV, 48% of their mean size (0.54 eV without RPBE)", "signs": "agree"}, "desorption": {"about": "Whole, by detailed balance with an ideal gas, assuming that every collision sticks with no barrier, on 15 sites a nm². It may react sooner. The adsorbate's atoms vibrate harmonically on a rigid slab, with imaginary modes and those under 50 cm⁻¹ raised to that, which understates the entropy of what is loosely bound.", "°C": [200, 300, 400], "rev-vdW-DF2_zero_point_change_on_adsorbing_eV": -0.02, "free_energy_of_adsorption_at_10_Pa_eV": {"rev-vdW-DF2": [-0.25, 0.04, 0.32], "r²SCAN+rVV10": [-0.5, -0.21, 0.08], "optB88-vdW": [-0.26, 0.03, 0.32]}, "log10_rate_constant_per_s": {"rev-vdW-DF2": [1.2, 4.2, 6.3], "r²SCAN+rVV10": [-1.4, 2.1, 4.4], "optB88-vdW": [1.2, 4.2, 6.2], "range": [2.6, 2.1, 1.9]}, "unbound_at_this_structure_or_too_weakly_bound_for_a_rate_in": ["RPBE"]}, "in_rev-vdW-DF2": {"bonded": "C to 1 Ni (×2)", "bonds_to_the_slab_Å": {"C8–Ni(s)": [2.14], "C9–Ni(s)": [2.08]}, "own_bonds_Å": {"C1–C5": 1.52, "C5–C8": 1.52, "C8–C9": 1.41, "C9–C11": 1.52, "C11–C14": 1.54, "C8–C17": 1.53, "C14–C17": 1.54}, "bader_charge_e": -0.07, "bader_charges_e": {"C1": 0.02, "C5": 0.06, "C8": -0.1, "C9": -0.12, "C11": 0.04, "C14": 0.04, "C17": 0.04}, "work_function_eV": {"clean": 4.95, "with_it": 4.04}, "d_band_centre_of_the_bonded_atoms_when_clean_eV": -1.34, "largest_move_of_a_slab_atom_Å": 0.15, "wavenumbers_cm-1": "60 66 76 140 166 182 210 236 239 305 358 411 478 563 609 719 776 819 842 857 897 934 954 991 1016 1033 1048 1081 1098 1163 1186 1193 1233 1239 1263 1277 1307 1327 1353 1403 1406 1416 1425 1434 1461 2655 2661 2887 2888 2895 2939 2954 2967 2969 3004 3026 3067", "poses_and_their_eV_above_it_on_the_structures_mesh": [["C to 1 Ni (×2)", 0.0], ["C to 1 Ni (×2)", 0.03], ["H to 1 Ni; C to 1 Ni (×2)", 0.05]], "structure_Å": "C1 0.00 0.00 2.60; H2 -1.07 0.17 2.76; H3 0.33 0.58 1.70; H4 0.55 0.45 3.44; C5 0.31 -1.48 2.45; H6 -0.38 -1.94 1.72; H7 0.07 -1.98 3.41; C8 1.76 -1.84 2.14; C9 2.83 -0.93 2.13; H10 2.70 0.15 2.22; C11 4.09 -1.58 2.69; H12 4.19 -1.26 3.74; H13 5.02 -1.29 2.18; C14 3.80 -3.08 2.62; H15 4.28 -3.66 3.42; H16 4.20 -3.50 1.65; C17 2.27 -3.20 2.61; H18 1.90 -4.05 2.02; H19 1.90 -3.35 3.65; Ni(s) 2.37 -1.38 0.15"}, "run_times": ["a search for a fragment's poses with the learned potential PET-MAD (91 atoms): 631 s on 16 vCPUs (AMD EPYC).", "relaxations with a learned potential, and not DFT (91 atoms): 24 s on one shared H100.", "rev-vdW-DF2 relaxation of a slab, 6 runs (72 to 91 atoms): 23 to 699 s each on 16 vCPUs (AMD EPYC, Intel Xeon).", "rev-vdW-DF2 single point on a slab, with a search for lower electronic states, 3 runs (72 to 91 atoms): 17 to 299 s each on 16 vCPUs (AMD EPYC).", "r²SCAN+rVV10 single point on a slab, with a search for lower electronic states, 2 runs (72 to 91 atoms): 100 to 643 s each on 16 vCPUs (AMD EPYC, Intel Xeon).", "optB88-vdW single point on a slab, with a search for lower electronic states, 2 runs (72 to 91 atoms): 37 to 52 s each on 16 vCPUs (AMD EPYC).", "RPBE single point on a slab, with a search for lower electronic states, 2 runs (72 to 91 atoms): 30 to 39 s each on 16 vCPUs (AMD EPYC).", "rev-vdW-DF2 force constants of an adsorbate by finite differences in the DFT code, 4 runs (91 atoms): 381 to 679 s each on 16 vCPUs (AMD EPYC, Intel Xeon)."]}